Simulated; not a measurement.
{"formula": "Li5SnAs3", "space_group": "C2/c", "property": "Mössbauer parameters", "of": {"nucleus": "119Sn"}, "method": {"name": "r²SCAN", "program": "dft", "known_error": "In our tests its isomer shifts missed 27 measured ones by 0.12 mm/s on average, and its splittings were typically a quarter off, and too large for tin(II)."}, "notes": ["The parameters are for atoms at rest. Velocities are for the γ ray of 23.87 keV. The splitting has the sign of eQVzz, for the excited level's tabulated quadrupole moment Q of −132 mb (Stone, IAEA, INDC(NDS)-0833, 2021).", "The isomer shift is against CaSnO₃ or SnO₂, from the density at the nucleus by a straight line that is fitted to the measured shifts of 27 sites. How well it ranks similar crystals hasn't been tested.", "Spin–orbit coupling is left out, which can move the gradients at and beside Sn. In our tests it moved some heavy elements' by next to nothing, and Bi's in Bi₂Se₃ by over half.", "Where the asymmetry is near 1, the signs and Vzz's axis say little."], "caution": "The crystal's structure or ground state is in some doubt; see the notes after the results.", "structure": {"cell": {"a": 13.707, "b": 6.168, "c": 8.762, "beta": 108.36}, "sites": [["Li", "4e", 0, 0.2484, 0.25], ["Li", "8f", 0.163, 0.2583, 0.5717], ["Li", "8f", 0.1694, 0.2541, 0.0882], ["Sn", "4e", 0, 0.7335, 0.25], ["As", "4a", 0, 0, 0], ["As", "8f", 0.1663, 0.4901, 0.8275]], "relaxed_in": "r²SCAN", "starting_structure": "a calculated one from the Alexandria database"}, "values": {"sites": {"Sn": {"isomer_shift_mm_per_s": 1.88, "quadrupole_splitting_mm_per_s": 1.25, "Vzz_1e21_V_per_m2": -13.5, "asymmetry": 0.89, "Vzz_axis": "at 33° to its shortest bond (to As)"}}}, "ground_state": {"method": "r²SCAN", "program": "dft", "energy_above_hull_meV_per_atom": 9, "magnetic_order": "none"}, "notes_on_the_results": {"notes": ["By Löwdin's projections, Sn's valence shell holds 1.31 s and 2.31 p electrons, of which the p orbital along the axis of Vzz holds 0.80 electrons, and the two across it 0.75 each on average. These counts move charge from anions to cations, so they compare only between sites with like neighbours, and to about 0.03 electron. In our tests an imbalance of under 0.2 electron followed the gradient poorly. In a few test crystals an s electron was worth about +3.6 mm/s of shift, and a p electron −0.4.", "The remaining notes are on the crystal's structure and ground state.", "The ground state's bands, in r²SCAN, touch or overlap only slightly, and that functional can close a real gap."]}, "run_times": {"this_property": ["r²SCAN single point with electric field gradients, 2 runs (18 atoms): 6 s (240 k-points) and 36 s (576 k-points) on 16 vCPUs.", "r²SCAN single point (18 atoms, 240 k-points): 21 s on 16 vCPUs (Intel Xeon).", "Together these used 17 vCPU-minutes."]}}